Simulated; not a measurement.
{"formula": "Ba2Ga5Ge", "space_group": "Cmcm", "property": "relaxed structure and formation energy", "method": {"name": "r²SCAN", "program": "dft", "known_error": "On alloys and other crystals with few anions or none in our tests, it missed measured formation enthalpies by 0.05 eV per atom and volumes by 1.5% on average. Its competing phases and elements may have used any of our builds. Put on one zero, their energies agreed within 0.13 meV per atom in nine of ten, but about one magnetic run in fifty ended in another state."}, "notes": ["A learned potential took the relaxation's first steps, and DFT finished it. No distortion of lower symmetry was looked for, except any that an order of spins or orbitals brings, so the crystal may be unstable against one.", "The hull is built from a list of measured and predicted phases of these elements, in the same method. Most of those were relaxed by a learned potential and then loosely by DFT, which in a few left the potential's cell as it was.", "The states at the Fermi level are averaged over about 0.1 eV.", "A label such as Ba1 counts that element's sites, in the structure's order.", "The formation energy is relative to bcc Ba, α-Ga and diamond Ge.", "Our list of phases has no other structure of this formula, so none was compared."], "values": {"formation_energy_eV_per_atom": -0.494, "energy_above_hull_meV_per_atom": 67, "cohesive_energy_eV_per_atom": 3.26, "band_gap_eV": 0.0, "states_at_fermi_level_per_eV_per_atom": 0.3, "unenhanced_sommerfeld_coefficient_mJ_per_K2_per_mol_of_atoms": 0.71, "density_g_per_cm3": 5.77, "volume_Å3_per_atom": 25.03, "magnetic_order": "none", "dimensions_of_bonding": 3, "is_polar": false, "nearest_neighbours_Å": {"Ga–Ga": 2.46, "Ga–Ge": 2.58, "Ba–Ga": 3.37}, "neighbours": {"Ba1": "10 Ga (2 at 3.42, 4 at 3.48 and 4 at 3.51 Å) and 4 Ge at 3.48 Å", "Ba2": "12 Ga at 3.37 to 3.75 Å and 2 Ge at 3.56 Å", "Ga1": "6 Ga (2 at 2.64 and 4 at 3.23 Å), 1 Ge at 2.69 Å and 4 Ba at 3.48 Å", "Ga2": "5 Ga (1 at 2.46, 2 at 2.60 and 2 at 3.23 Å) and 4 Ba (1 at 3.37, 1 at 3.42 and 2 at 3.52 Å)", "Ga3": "1 Ge at 2.58 Å, 3 Ga (2 at 2.60 and 1 at 2.64 Å) and 5 Ba (2 at 3.48, 2 at 3.51 and 1 at 3.75 Å)", "Ge": "3 Ga (2 at 2.58 and 1 at 2.69 Å) and 6 Ba (4 at 3.48 and 2 at 3.56 Å)"}, "lowest_mixture_of_other_formulas": [{"formula": "BaGa4", "space_group": "I4/mmm", "share_of_atoms": 0.625, "formation_energy_eV_per_atom": -0.509, "structure_is_from": "the Materials Project"}, {"formula": "BaGaGe", "space_group": "P6_3/mmc", "share_of_atoms": 0.375, "formation_energy_eV_per_atom": -0.647, "structure_is_from": "the Materials Project"}], "energy_above_that_mixture_meV_per_atom": 67}, "structure": {"cell": {"a": 4.583, "b": 19.388, "c": 9.014}, "sites": [["Ba", "4a", 0, 0, 0], ["Ba", "4c", 0, 0.2095, 0.25], ["Ga", "4c", 0, 0.4305, 0.25], ["Ga", "8f", 0, 0.1683, 0.6135], ["Ga", "8f", 0, 0.3629, 0.5039], ["Ge", "4c", 0, 0.569, 0.25]], "relaxed_in": "r²SCAN", "before_relaxation": {"source": "a calculated one from the Alexandria database", "space_group": "Cmcm", "cell": {"a": 4.653, "b": 19.246, "c": 9.126}, "sites": [["Ba", "4a", 0, 0, 0], ["Ba", "4c", 0, 0.2089, 0.25], ["Ga", "4c", 0, 0.428, 0.25], ["Ga", "8f", 0, 0.1718, 0.6121], ["Ga", "8f", 0, 0.36, 0.5066], ["Ge", "4c", 0, 0.5686, 0.25]]}}, "notes_on_the_results": {"notes": ["No moments survive from a start with parallel spins.", "Its electrons could fill whole bands, but these overlap the next by at least 1.28 eV."]}, "run_times": {"relaxation_and_ground_state": ["The learned potential PET-MAD, first guess at the structure, which DFT may not use (16 atoms): 18 s on 4 vCPUs (Intel Xeon).", "r²SCAN single point, 2 runs (16 atoms): 13 s (24 k-points, spin-polarised) and 22 s (80 k-points, light settings) on 4 vCPUs.", "r²SCAN single point, 2 runs (16 atoms): 10 s (80 k-points, spin-polarised, light settings) and 14 s (270 k-points) on 16 vCPUs (Intel Xeon).", "r²SCAN relaxation (16 atoms, 108 k-points, 6 steps): 21 s on 16 vCPUs (Intel Xeon).", "r²SCAN single point with band energies (16 atoms, 144 k-points, bands at 142 k-points): 32 s on 16 vCPUs (Intel Xeon).", "Together these used 24 vCPU-minutes."]}}